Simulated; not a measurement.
{"formula": "HfPd7", "space_group": "I4/mmm", "property": "orbital make-up of the electronic states", "method": {"name": "r²SCAN, with Löwdin's projections of the states", "program": "our DFT code", "known_error": "In our tests on 61 crystals, our DFT code and VASP agreed within 0.05 eV on a centre and 1 point on a share nine times in ten, but another choice of orbitals often changes a share by 10 to 60% of itself, and typically moves a centre by 0.1 eV, or by 0.3 for an early metal's d and 0.7 for a metal's p."}, "notes": ["Our DFT code projects the states on free atoms' orbitals, made orthogonal by Löwdin's method, and our own script averages over energy, so counts and shares are approximate.", "A shell's centre is the mean energy of the middle 80% of its filled states, over all its element's atoms, and its marks are the means around their 10% and 90% points. Its count includes its share of the bonds, so a formally empty shell has one too.", "Energies are from the Fermi level, and states are counted down to −12 eV, or −17 for Hf 5d. A shell may have gaps between its marks, so its centre is a mean and needn't be a level. Weight in a distant band can pull a mark far out, and the centre too.", "Densities of states are of both spins, and are converged to about 5%, except beside narrow peaks and in dips. Those at the Fermi level are averaged over about 0.1 eV, so beside a steep edge they take in its tail.", "The rest of the states lies in shells that aren't named, such as most elements' outer s, or in no orbital, as between the atoms. Most metals' empty p shells aren't projected on, so their neighbours' counts and shares take in part of that weight.", "These states are calculated without spin–orbit coupling, which would split Hf 5d."], "structure": {"cell": {"a": 3.95, "c": 15.791}, "sites": [["Hf", "2a", 0, 0, 0], ["Pd", "2b", 0, 0, 0.5], ["Pd", "4e", 0, 0, 0.2512], ["Pd", "8g", 0, 0.5, 0.1237]], "relaxed_in": "r²SCAN", "starting_structure": "a calculated one from the Alexandria database"}, "values": {"filled_shells": {"Hf 5d": {"electrons_per_atom": 2.7, "centre_eV": -3.23, "lower_mark_eV": -5.0, "upper_mark_eV": -1.0}, "Pd 4d": {"electrons_per_atom": 9.3, "centre_eV": -2.65, "lower_mark_eV": -4.6, "upper_mark_eV": -0.7}}, "states_at_the_fermi_level_per_eV_per_atom": 0.73, "mean_states_per_eV_per_atom_in_ranges_from_the_fermi_level": {"−1.5 to 0 eV": 1.48, "−0.3 to 0 eV": 1.14, "0 to 0.3 eV": 0.39, "0 to 1.5 eV": 0.36}, "shares_at_the_fermi_level_percent": {"Pd 4d": 85, "Hf 5d": 4, "the rest": 11}, "states_at_the_fermi_level_per_eV_per_atom_of_its_element": {"Hf 5d": 0.21, "Pd 4d": 0.71}}, "ground_state": {"method": "r²SCAN", "program": "our DFT code", "energy_above_hull_meV_per_atom": 9, "magnetic_order": "none"}, "notes_on_the_results": {"notes": ["Within 1.5 eV of the Fermi level the density of states, per eV and atom and averaged over about 0.1 eV, is highest (1.86) at the lower end of that range. Within 1.5 eV of the Fermi level it is lowest (0.19) at +0.65 eV."]}, "run_times": {"this_property": ["Our DFT code, r²SCAN single point with density of states (8 atoms, 9×9×9 k-mesh, 17×17×17 k-mesh for the density of states): 28 s on 16 vCPUs (AMD EPYC)."]}}